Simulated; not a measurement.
{"formula": "YPd4Ga6", "space_group": "P-6m2", "property": "plasma frequency and Fermi velocity", "method": {"name": "r²SCAN", "program": "The DFT code and BoltzTraP2 26.3.1", "known_error": "In our tests on 28 metals, its plasma frequencies missed the measured ones by 13% in the median and were mostly too high, most of all in the magnets Fe and FeSn, at 1.7 and 2.6 times the measured."}, "notes": ["BoltzTraP2 interpolated the bands from 108 irreducible k-points. The sums over the Fermi surface are at 300 K, without spin–orbit coupling. The plasma frequency is Drude's, unscreened. All electrons are taken to have one mean free path λ, which isn't calculated. Correlations that make electrons heavier are left out."], "values": {"plasma_frequency_eV": 5.12, "rms_fermi_velocity_1e5_m_per_s": 6.84, "resistivity_times_mean_free_path_1e-16_ohm_m2": 14.2, "lowest_plasma_frequency_eV": 4.44, "highest_plasma_frequency_eV": 6.25, "resistivity_times_mean_free_path_along_best_axis_1e-16_ohm_m2": 9.84, "resistivity_times_mean_free_path_along_worst_axis_1e-16_ohm_m2": 18.2}, "structure": {"cell": {"a": 7.301, "c": 3.993}, "sites": [["Y", "1a", 0, 0, 0], ["Pd", "1c", "1/3", "2/3", 0], ["Pd", "3k", 0.7985, 0.2015, 0.5], ["Ga", "3j", 0.5346, 0.4654, 0], ["Ga", "3k", 0.1971, 0.8029, 0.5]], "relaxed_in": "r²SCAN", "starting_structure": "a calculated one from the Alexandria database"}, "ground_state": {"method": "r²SCAN", "program": "dft", "energy_above_hull_meV_per_atom": 58, "magnetic_order": "none"}, "notes_on_the_results": {"notes": ["The plasma frequency is 4.44 eV in the ab plane and 6.25 along c, with a root mean square of 5.12. On their own k-mesh, these sums have 0.36 states per eV and atom at the Fermi level.", "The resistivity times λ is 18.2 × 10⁻¹⁶ Ω m² in the ab plane and 9.84 along c, with a harmonic mean of 14.2."]}, "run_times": {"this_property": ["r²SCAN single point with band energies (11 atoms, 360 k-points, bands at 56 k-points): 22 s on 4 vCPUs (AMD EPYC).", "r²SCAN single point with band energies, 2 runs (11 atoms, 360 k-points): 13 s (bands at 108 k-points) and 34 s (bands at 320 k-points) on 16 vCPUs (AMD EPYC).", "BoltzTraP2, band interpolation and Boltzmann transport, 2 runs (11 atoms, 6 bands): 8 s (56 irreducible k-points) and 10 s (108 irreducible k-points) on 4 vCPUs (AMD EPYC).", "Together these used 15 vCPU-minutes."]}}